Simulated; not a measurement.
{"series": "dissociative adsorption, as the cover of the other sites changes (reaction: B(CH₃)₃(g) → B(CH₃)₂* + CH₃*; crystal: Si; face: (001)-2×1; at the two atoms of one dimer (bare Si and bare Si))", "what_changes": "the cover of the other sites", "about": "These values are gathered from the members' own records, and the series may have further members that aren't given here. A pair of members is compared in the methods that have both. The methods disagree on it if two put it in opposite orders, each by more than any stated margin, and it's otherwise too close to tell if one is within that margin. Signs are counted likewise. A percentage is null where the mean size is within the margin. Agreement between methods doesn't show that they're right.", "quantities": [{"quantity": "the barrier from the lowest earlier minimum on the surface to the saddle, in eV", "methods_and_checks": ["Plane-wave PAW DFT on slabs in VASP 6.6.1, with no zero-point terms. A learned potential proposed the structures, r²SCAN+rVV10 converged them, and any other method is a single point on those. This sort of step missed our check against measurements. Against 3 measured activation energies of hydrides' and HCl's sticking on Si(001) and Ge(001), with zero-point terms added and the lowest of our mechanisms for each, r²SCAN+rVV10 was off by 0.33 eV on average (98% of their mean size), and too low in each. On the same structures the error was 0.26 eV (77%) in HSE06-D3(BJ), 0.21 eV (62%) in rev-vdW-DF2, 0.19 eV (57%) in RPBE. An apparent activation energy of sticking is only a rough measure of the saddle's energy from the gas. These checks, and any counts of repeated searches, are from calculations in our DFT code, another code. On our DFT code's structures for 81 cases, VASP's barriers and energies differed from that code's by a mean 0.016 eV in r²SCAN+rVV10 (1.4% of their mean size), by 0.009 eV or less in HSE06-D3(BJ) and RPBE (under 1%), and by 0.031 eV in rev-vdW-DF2 (3%). In the 38 quickest of 64 cases that were repeated whole, r²SCAN+rVV10's values differed by a median 0.013 eV (1%). But three of those searches ended with another path or site, and had values up to fourfold, or 1.5 eV, apart. RPBE has no dispersion term, so can put a state that dispersion binds, as it does a large adsorbed molecule, far too high. The methods' agreement is therefore also counted without it. A value “on a cluster” is a hybrid's on the slab, corrected to the named method on a cluster that is cut from it, and so isn't independent of that hybrid's."], "members": [{"member": "Cl", "r²SCAN+rVV10": 0.09, "HSE06-D3(BJ)": 0.11, "rev-vdW-DF2": 0.08, "RPBE": 0.47, "ωB97M-V on a cluster": 0.14}, {"member": "H", "r²SCAN+rVV10": 0.07, "HSE06-D3(BJ)": 0.06, "rev-vdW-DF2": 0.12, "RPBE": 0.2, "ωB97M-V on a cluster": 0.01}], "agreement": {"margin": 0.03, "all methods but RPBE and ωB97M-V on a cluster": {"on_each_member's_sign": {"agree": 2, "disagree": 0}, "on_each_pair's_order": {"agree": 0, "disagree": 1}}, "all methods": {"on_each_member's_sign": {"agree": 1, "disagree": 0, "too_close_to_tell": 1}, "on_each_pair's_order": {"agree": 0, "disagree": 1}}, "HSE06-D3(BJ) against r²SCAN+rVV10": {"on_each_member's_sign": {"agree": 2, "disagree": 0}, "on_each_pair's_order": {"agree": 0, "disagree": 0, "too_close_to_tell": 1}, "mean_difference": 0.005, "mean_absolute_difference_as_percent_of_the_mean_size": 18.8, "mean_absolute_difference_in_changes_between_members_as_percent_of_their_mean_size": null}, "rev-vdW-DF2 against r²SCAN+rVV10": {"on_each_member's_sign": {"agree": 2, "disagree": 0}, "on_each_pair's_order": {"agree": 0, "disagree": 0, "too_close_to_tell": 1}, "mean_difference": 0.02, "mean_absolute_difference_as_percent_of_the_mean_size": 37.5, "mean_absolute_difference_in_changes_between_members_as_percent_of_their_mean_size": null}, "RPBE against r²SCAN+rVV10": {"on_each_member's_sign": {"agree": 2, "disagree": 0}, "on_each_pair's_order": {"agree": 0, "disagree": 0, "too_close_to_tell": 1}, "mean_difference": 0.255, "mean_absolute_difference_as_percent_of_the_mean_size": 318.8, "mean_absolute_difference_in_changes_between_members_as_percent_of_their_mean_size": null}, "ωB97M-V on a cluster against r²SCAN+rVV10": {"on_each_member's_sign": {"agree": 1, "disagree": 0, "too_close_to_tell": 1}, "on_each_pair's_order": {"agree": 0, "disagree": 0, "too_close_to_tell": 1}, "mean_difference": -0.005, "mean_absolute_difference_as_percent_of_the_mean_size": 68.8, "mean_absolute_difference_in_changes_between_members_as_percent_of_their_mean_size": null}}}, {"quantity": "the largest rise on the whole way from the reactants to the products, any desorption included, in eV", "methods_and_checks": ["Plane-wave PAW DFT on slabs in VASP 6.6.1, with no zero-point terms. A learned potential proposed the structures, r²SCAN+rVV10 converged them, and any other method is a single point on those. This sort of step missed our check against measurements. Against 3 measured activation energies of hydrides' and HCl's sticking on Si(001) and Ge(001), with zero-point terms added and the lowest of our mechanisms for each, r²SCAN+rVV10 was off by 0.33 eV on average (98% of their mean size), and too low in each. On the same structures the error was 0.26 eV (77%) in HSE06-D3(BJ), 0.21 eV (62%) in rev-vdW-DF2, 0.19 eV (57%) in RPBE. An apparent activation energy of sticking is only a rough measure of the saddle's energy from the gas. These checks, and any counts of repeated searches, are from calculations in our DFT code, another code. On our DFT code's structures for 81 cases, VASP's barriers and energies differed from that code's by a mean 0.016 eV in r²SCAN+rVV10 (1.4% of their mean size), by 0.009 eV or less in HSE06-D3(BJ) and RPBE (under 1%), and by 0.031 eV in rev-vdW-DF2 (3%). In the 38 quickest of 64 cases that were repeated whole, r²SCAN+rVV10's values differed by a median 0.013 eV (1%). But three of those searches ended with another path or site, and had values up to fourfold, or 1.5 eV, apart. RPBE has no dispersion term, so can put a state that dispersion binds, as it does a large adsorbed molecule, far too high. The methods' agreement is therefore also counted without it. A value “on a cluster” is a hybrid's on the slab, corrected to the named method on a cluster that is cut from it, and so isn't independent of that hybrid's."], "members": [{"member": "Cl", "r²SCAN+rVV10": 0.09, "HSE06-D3(BJ)": 0.11, "rev-vdW-DF2": 0.08, "RPBE": 0.84, "ωB97M-V on a cluster": 0.14}, {"member": "H", "r²SCAN+rVV10": 0.07, "HSE06-D3(BJ)": 0.06, "rev-vdW-DF2": 0.12, "RPBE": 0.46, "ωB97M-V on a cluster": 0.01}], "agreement": {"margin": 0.03, "all methods but RPBE and ωB97M-V on a cluster": {"on_each_member's_sign": {"agree": 2, "disagree": 0}, "on_each_pair's_order": {"agree": 0, "disagree": 1}}, "all methods": {"on_each_member's_sign": {"agree": 1, "disagree": 0, "too_close_to_tell": 1}, "on_each_pair's_order": {"agree": 0, "disagree": 1}}, "HSE06-D3(BJ) against r²SCAN+rVV10": {"on_each_member's_sign": {"agree": 2, "disagree": 0}, "on_each_pair's_order": {"agree": 0, "disagree": 0, "too_close_to_tell": 1}, "mean_difference": 0.005, "mean_absolute_difference_as_percent_of_the_mean_size": 18.8, "mean_absolute_difference_in_changes_between_members_as_percent_of_their_mean_size": null}, "rev-vdW-DF2 against r²SCAN+rVV10": {"on_each_member's_sign": {"agree": 2, "disagree": 0}, "on_each_pair's_order": {"agree": 0, "disagree": 0, "too_close_to_tell": 1}, "mean_difference": 0.02, "mean_absolute_difference_as_percent_of_the_mean_size": 37.5, "mean_absolute_difference_in_changes_between_members_as_percent_of_their_mean_size": null}, "RPBE against r²SCAN+rVV10": {"on_each_member's_sign": {"agree": 2, "disagree": 0}, "on_each_pair's_order": {"agree": 0, "disagree": 0, "too_close_to_tell": 1}, "mean_difference": 0.57, "mean_absolute_difference_as_percent_of_the_mean_size": 712.5, "mean_absolute_difference_in_changes_between_members_as_percent_of_their_mean_size": null}, "ωB97M-V on a cluster against r²SCAN+rVV10": {"on_each_member's_sign": {"agree": 1, "disagree": 0, "too_close_to_tell": 1}, "on_each_pair's_order": {"agree": 0, "disagree": 0, "too_close_to_tell": 1}, "mean_difference": -0.005, "mean_absolute_difference_as_percent_of_the_mean_size": 68.8, "mean_absolute_difference_in_changes_between_members_as_percent_of_their_mean_size": null}}}, {"quantity": "the saddle's energy from the gas, in eV", "methods_and_checks": ["Plane-wave PAW DFT on slabs in VASP 6.6.1, with no zero-point terms. A learned potential proposed the structures, r²SCAN+rVV10 converged them, and any other method is a single point on those. This sort of step missed our check against measurements. Against 3 measured activation energies of hydrides' and HCl's sticking on Si(001) and Ge(001), with zero-point terms added and the lowest of our mechanisms for each, r²SCAN+rVV10 was off by 0.33 eV on average (98% of their mean size), and too low in each. On the same structures the error was 0.26 eV (77%) in HSE06-D3(BJ), 0.21 eV (62%) in rev-vdW-DF2, 0.19 eV (57%) in RPBE. An apparent activation energy of sticking is only a rough measure of the saddle's energy from the gas. These checks, and any counts of repeated searches, are from calculations in our DFT code, another code. On our DFT code's structures for 81 cases, VASP's barriers and energies differed from that code's by a mean 0.016 eV in r²SCAN+rVV10 (1.4% of their mean size), by 0.009 eV or less in HSE06-D3(BJ) and RPBE (under 1%), and by 0.031 eV in rev-vdW-DF2 (3%). In the 38 quickest of 64 cases that were repeated whole, r²SCAN+rVV10's values differed by a median 0.013 eV (1%). But three of those searches ended with another path or site, and had values up to fourfold, or 1.5 eV, apart. RPBE has no dispersion term, so can put a state that dispersion binds, as it does a large adsorbed molecule, far too high. The methods' agreement is therefore also counted without it. A value “on a cluster” is a hybrid's on the slab, corrected to the named method on a cluster that is cut from it, and so isn't independent of that hybrid's."], "members": [{"member": "Cl", "r²SCAN+rVV10": -0.28, "HSE06-D3(BJ)": -0.36, "rev-vdW-DF2": -0.32, "RPBE": 0.84, "ωB97M-V on a cluster": -0.32}, {"member": "H", "r²SCAN+rVV10": -0.34, "HSE06-D3(BJ)": -0.43, "rev-vdW-DF2": -0.36, "RPBE": 0.46, "ωB97M-V on a cluster": -0.37}], "agreement": {"margin": 0.03, "all methods but RPBE and ωB97M-V on a cluster": {"on_each_member's_sign": {"agree": 2, "disagree": 0}, "on_each_pair's_order": {"agree": 1, "disagree": 0}}, "all methods": {"on_each_member's_sign": {"agree": 0, "disagree": 2}, "on_each_pair's_order": {"agree": 1, "disagree": 0}}, "HSE06-D3(BJ) against r²SCAN+rVV10": {"on_each_member's_sign": {"agree": 2, "disagree": 0}, "on_each_pair's_order": {"agree": 1, "disagree": 0}, "mean_difference": -0.085, "mean_absolute_difference_as_percent_of_the_mean_size": 27.4, "mean_absolute_difference_in_changes_between_members_as_percent_of_their_mean_size": 16.7}, "rev-vdW-DF2 against r²SCAN+rVV10": {"on_each_member's_sign": {"agree": 2, "disagree": 0}, "on_each_pair's_order": {"agree": 1, "disagree": 0}, "mean_difference": -0.03, "mean_absolute_difference_as_percent_of_the_mean_size": 9.7, "mean_absolute_difference_in_changes_between_members_as_percent_of_their_mean_size": 33.3}, "RPBE against r²SCAN+rVV10": {"on_each_member's_sign": {"agree": 0, "disagree": 2}, "on_each_pair's_order": {"agree": 1, "disagree": 0}, "mean_difference": 0.96, "mean_absolute_difference_as_percent_of_the_mean_size": 309.7, "mean_absolute_difference_in_changes_between_members_as_percent_of_their_mean_size": 533.3}, "ωB97M-V on a cluster against r²SCAN+rVV10": {"on_each_member's_sign": {"agree": 2, "disagree": 0}, "on_each_pair's_order": {"agree": 1, "disagree": 0}, "mean_difference": -0.035, "mean_absolute_difference_as_percent_of_the_mean_size": 11.3, "mean_absolute_difference_in_changes_between_members_as_percent_of_their_mean_size": 16.7}}}, {"quantity": "the adsorption energy, in eV", "methods_and_checks": ["Plane-wave PAW DFT on slabs in VASP 6.6.1, with no zero-point terms. A learned potential proposed the structures, r²SCAN+rVV10 converged them, and any other method is a single point on those. This sort of step missed our check against measurements. Against 3 measured activation energies of hydrides' and HCl's sticking on Si(001) and Ge(001), with zero-point terms added and the lowest of our mechanisms for each, r²SCAN+rVV10 was off by 0.33 eV on average (98% of their mean size), and too low in each. On the same structures the error was 0.26 eV (77%) in HSE06-D3(BJ), 0.21 eV (62%) in rev-vdW-DF2, 0.19 eV (57%) in RPBE. An apparent activation energy of sticking is only a rough measure of the saddle's energy from the gas. These checks, and any counts of repeated searches, are from calculations in our DFT code, another code. On our DFT code's structures for 81 cases, VASP's barriers and energies differed from that code's by a mean 0.016 eV in r²SCAN+rVV10 (1.4% of their mean size), by 0.009 eV or less in HSE06-D3(BJ) and RPBE (under 1%), and by 0.031 eV in rev-vdW-DF2 (3%). In the 38 quickest of 64 cases that were repeated whole, r²SCAN+rVV10's values differed by a median 0.013 eV (1%). But three of those searches ended with another path or site, and had values up to fourfold, or 1.5 eV, apart. RPBE has no dispersion term, so can put a state that dispersion binds, as it does a large adsorbed molecule, far too high. The methods' agreement is therefore also counted without it. A value “on a cluster” is a hybrid's on the slab, corrected to the named method on a cluster that is cut from it, and so isn't independent of that hybrid's."], "members": [{"member": "Cl", "r²SCAN+rVV10": -0.38, "HSE06-D3(BJ)": -0.48, "rev-vdW-DF2": -0.4, "RPBE": 0.37, "ωB97M-V on a cluster": -0.46}, {"member": "H", "r²SCAN+rVV10": -0.4, "HSE06-D3(BJ)": -0.49, "rev-vdW-DF2": -0.48, "RPBE": 0.26, "ωB97M-V on a cluster": -0.37}], "agreement": {"margin": 0.03, "all methods but RPBE and ωB97M-V on a cluster": {"on_each_member's_sign": {"agree": 2, "disagree": 0}, "on_each_pair's_order": {"agree": 0, "disagree": 0, "too_close_to_tell": 1}}, "all methods": {"on_each_member's_sign": {"agree": 0, "disagree": 2}, "on_each_pair's_order": {"agree": 0, "disagree": 1}}, "HSE06-D3(BJ) against r²SCAN+rVV10": {"on_each_member's_sign": {"agree": 2, "disagree": 0}, "on_each_pair's_order": {"agree": 0, "disagree": 0, "too_close_to_tell": 1}, "mean_difference": -0.095, "mean_absolute_difference_as_percent_of_the_mean_size": 24.4, "mean_absolute_difference_in_changes_between_members_as_percent_of_their_mean_size": null}, "rev-vdW-DF2 against r²SCAN+rVV10": {"on_each_member's_sign": {"agree": 2, "disagree": 0}, "on_each_pair's_order": {"agree": 0, "disagree": 0, "too_close_to_tell": 1}, "mean_difference": -0.05, "mean_absolute_difference_as_percent_of_the_mean_size": 12.8, "mean_absolute_difference_in_changes_between_members_as_percent_of_their_mean_size": null}, "RPBE against r²SCAN+rVV10": {"on_each_member's_sign": {"agree": 0, "disagree": 2}, "on_each_pair's_order": {"agree": 0, "disagree": 0, "too_close_to_tell": 1}, "mean_difference": 0.705, "mean_absolute_difference_as_percent_of_the_mean_size": 180.8, "mean_absolute_difference_in_changes_between_members_as_percent_of_their_mean_size": null}, "ωB97M-V on a cluster against r²SCAN+rVV10": {"on_each_member's_sign": {"agree": 2, "disagree": 0}, "on_each_pair's_order": {"agree": 0, "disagree": 0, "too_close_to_tell": 1}, "mean_difference": -0.025, "mean_absolute_difference_as_percent_of_the_mean_size": 14.1, "mean_absolute_difference_in_changes_between_members_as_percent_of_their_mean_size": null}}}, {"quantity": "the reaction energy, in eV", "methods_and_checks": ["Plane-wave PAW DFT on slabs in VASP 6.6.1, with no zero-point terms. A learned potential proposed the structures, r²SCAN+rVV10 converged them, and any other method is a single point on those. This sort of step missed our check against measurements. Against 3 measured activation energies of hydrides' and HCl's sticking on Si(001) and Ge(001), with zero-point terms added and the lowest of our mechanisms for each, r²SCAN+rVV10 was off by 0.33 eV on average (98% of their mean size), and too low in each. On the same structures the error was 0.26 eV (77%) in HSE06-D3(BJ), 0.21 eV (62%) in rev-vdW-DF2, 0.19 eV (57%) in RPBE. An apparent activation energy of sticking is only a rough measure of the saddle's energy from the gas. These checks, and any counts of repeated searches, are from calculations in our DFT code, another code. On our DFT code's structures for 81 cases, VASP's barriers and energies differed from that code's by a mean 0.016 eV in r²SCAN+rVV10 (1.4% of their mean size), by 0.009 eV or less in HSE06-D3(BJ) and RPBE (under 1%), and by 0.031 eV in rev-vdW-DF2 (3%). In the 38 quickest of 64 cases that were repeated whole, r²SCAN+rVV10's values differed by a median 0.013 eV (1%). But three of those searches ended with another path or site, and had values up to fourfold, or 1.5 eV, apart. RPBE has no dispersion term, so can put a state that dispersion binds, as it does a large adsorbed molecule, far too high. The methods' agreement is therefore also counted without it. A value “on a cluster” is a hybrid's on the slab, corrected to the named method on a cluster that is cut from it, and so isn't independent of that hybrid's."], "members": [{"member": "Cl", "r²SCAN+rVV10": -2.29, "HSE06-D3(BJ)": -2.32, "rev-vdW-DF2": -2.09, "RPBE": -1.05, "ωB97M-V on a cluster": -2.3}, {"member": "H", "r²SCAN+rVV10": -2.24, "HSE06-D3(BJ)": -2.29, "rev-vdW-DF2": -2.07, "RPBE": -1.36, "ωB97M-V on a cluster": -2.27}], "agreement": {"margin": 0.03, "all methods but RPBE and ωB97M-V on a cluster": {"on_each_member's_sign": {"agree": 2, "disagree": 0}, "on_each_pair's_order": {"agree": 0, "disagree": 0, "too_close_to_tell": 1}}, "all methods": {"on_each_member's_sign": {"agree": 2, "disagree": 0}, "on_each_pair's_order": {"agree": 0, "disagree": 1}}, "HSE06-D3(BJ) against r²SCAN+rVV10": {"on_each_member's_sign": {"agree": 2, "disagree": 0}, "on_each_pair's_order": {"agree": 0, "disagree": 0, "too_close_to_tell": 1}, "mean_difference": -0.04, "mean_absolute_difference_as_percent_of_the_mean_size": 1.8, "mean_absolute_difference_in_changes_between_members_as_percent_of_their_mean_size": 40.0}, "rev-vdW-DF2 against r²SCAN+rVV10": {"on_each_member's_sign": {"agree": 2, "disagree": 0}, "on_each_pair's_order": {"agree": 0, "disagree": 0, "too_close_to_tell": 1}, "mean_difference": 0.185, "mean_absolute_difference_as_percent_of_the_mean_size": 8.2, "mean_absolute_difference_in_changes_between_members_as_percent_of_their_mean_size": 60.0}, "RPBE against r²SCAN+rVV10": {"on_each_member's_sign": {"agree": 2, "disagree": 0}, "on_each_pair's_order": {"agree": 0, "disagree": 1}, "mean_difference": 1.06, "mean_absolute_difference_as_percent_of_the_mean_size": 46.8, "mean_absolute_difference_in_changes_between_members_as_percent_of_their_mean_size": 720.0}, "ωB97M-V on a cluster against r²SCAN+rVV10": {"on_each_member's_sign": {"agree": 2, "disagree": 0}, "on_each_pair's_order": {"agree": 0, "disagree": 0, "too_close_to_tell": 1}, "mean_difference": -0.02, "mean_absolute_difference_as_percent_of_the_mean_size": 0.9, "mean_absolute_difference_in_changes_between_members_as_percent_of_their_mean_size": 40.0}}}]}